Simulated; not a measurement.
{"formula": "BiMgCrO5", "space_group": "P2_1/c", "property": "relaxed structure and formation energy", "method": {"name": "r²SCAN+U (U = 1 eV on Cr)", "program": "dft", "known_error": "On oxides and halides with a U in our tests, it missed measured formation enthalpies by 0.03 eV per atom and volumes by 1% on average. Its competing phases and elements may have used any of our builds. Put on one zero, their energies agreed within 0.13 meV per atom in nine of ten, but about one magnetic run in fifty ended in another state."}, "notes": ["A learned potential took the relaxation's first steps, and DFT finished it. No distortion of lower symmetry was looked for, except any that an order of spins or orbitals brings, so the crystal may be unstable against one.", "The values with spin–orbit coupling rest on a further run, with no atom moved and the spins started along c. All the others leave it out. In our tests on four compounds of Pb, formation energies lay 0.12 eV per atom below measured enthalpies on average without the coupling, and 0.03 below with it.", "The hull is built from a list of measured and predicted phases of these elements, in the same method. Most of those were relaxed by a learned potential and then loosely by DFT, which in a few left the potential's cell as it was.", "The energies of the metals with a U, and of O₂, F₂ and Cl₂, each have a shift that is fitted to measured formation enthalpies.", "A label such as O1 counts that element's sites, in the structure's order.", "The formation energy is relative to rhombohedral Bi, hcp Mg, Cr's fitted energy and O₂'s fitted energy.", "r²SCAN+U can choose the wrong magnetic order, or give one to a crystal that really has none."], "caution": "Some of these results are doubtful; see the notes after them.", "structure": {"cell": {"a": 5.289, "b": 11.605, "c": 7.787, "beta": 112.6}, "sites": [["Bi", "4e", 0.0654, 0.0967, 0.1795], ["Mg", "4e", 0.4509, 0.0795, 0.8246], ["Cr", "4e", 0.1905, 0.6486, 0.973], ["O", "4e", 0.1465, 0.1729, 0.6367], ["O", "4e", 0.2375, 0.0251, 0.9835], ["O", "4e", 0.2642, 0.5744, 0.1748], ["O", "4e", 0.295, 0.5681, 0.8282], ["O", "4e", 0.3189, 0.7145, 0.5158]], "relaxed_in": "r²SCAN+U (U = 1 eV on Cr)", "before_relaxation": {"source": "a calculated one from the Materials Project", "space_group": "P2_1/c", "cell": {"a": 5.396, "b": 11.712, "c": 7.943, "beta": 112.12}, "sites": [["Bi", "4e", 0.054, 0.0971, 0.1742], ["Mg", "4e", 0.4522, 0.0793, 0.8233], ["Cr", "4e", 0.1852, 0.6477, 0.9699], ["O", "4e", 0.1478, 0.1747, 0.6451], ["O", "4e", 0.2437, 0.0256, 0.9865], ["O", "4e", 0.2498, 0.573, 0.1697], ["O", "4e", 0.2926, 0.5676, 0.8263], ["O", "4e", 0.3162, 0.7148, 0.5171]]}}, "values": {"formation_energy_eV_per_atom": -2.011, "energy_above_hull_meV_per_atom": 54, "band_gap_eV": 0.3, "gap_is_direct": false, "least_direct_gap_eV": 0.35, "density_g_per_cm3": 5.5, "volume_Å3_per_atom": 13.79, "magnetic_order": "ferromagnetic", "kind_of_order_is_decided_in_this_method": true, "net_moment_μB_per_formula_unit": 1.0, "formation_energy_with_spin_orbit_eV_per_atom": -1.954, "band_gap_with_spin_orbit_eV": 0.3, "dimensions_of_bonding": 3, "is_polar": false, "nearest_neighbours_Å": {"Cr–O": 1.68, "Mg–O": 2.02, "Bi–O": 2.15}, "neighbours": {"Bi": "6 O (5 at 2.15 to 2.44 and 1 at 2.75 Å) [1 more O at 3.29 Å]", "Mg": "6 O at 2.02 to 2.15 Å [MgO₆ octahedron, angles 80 to 102°]", "Cr": "4 O (1 at 1.68, 1 at 1.70 and 2 at 1.71 Å) [CrO₄ tetrahedron, angles 102 to 116°]", "O1": "1 Cr at 1.68 Å, 1 Mg at 2.02 Å and 1 Bi at 2.75 Å", "O2": "2 Mg at 2.07 and 2.13 Å and 2 Bi at 2.15 and 2.22 Å", "O3, O4 and O5": "1 Cr at 1.70 to 1.71 Å, 1 Mg at 2.08 to 2.15 Å and 1 Bi at 2.32 to 2.44 Å"}, "shortest_distances_of_other_pairs_Å": {"Mg–Mg": 3.17, "Bi–Cr": 3.28, "Bi–Mg": 3.29, "Mg–Cr": 3.39, "Bi–Bi": 3.44}, "lowest_mixture_of_other_formulas": [{"formula": "Bi6Cr2O15", "space_group": "Ccc2", "share_of_atoms": 0.479, "formation_energy_eV_per_atom": -1.566, "structure_is_from": "the Materials Project"}, {"formula": "MgCrO4", "space_group": "Cmcm", "share_of_atoms": 0.25, "formation_energy_eV_per_atom": -2.205, "structure_is_from": "the Materials Project"}, {"formula": "MgCr2O4", "space_group": "Fd-3m", "share_of_atoms": 0.146, "formation_energy_eV_per_atom": -2.621, "structure_is_from": "the Materials Project"}, {"formula": "MgO", "space_group": "Fm-3m", "share_of_atoms": 0.125, "formation_energy_eV_per_atom": -3.047, "structure_is_from": "the Materials Project"}], "energy_above_that_mixture_meV_per_atom": 54}, "notes_on_the_results": {"notes": ["Through its 6 O, Bi shares edges with 1 Bi, 3 Mg and 1 Cr, and corners with 2 Mg and 2 Cr. Through its 6 O, Mg shares edges with 3 Bi and 1 Mg, and corners with 2 Bi and 4 Cr. Through its 4 O, Cr shares an edge with 1 Bi, and corners with 2 Bi and 4 Mg.", "No other structure of this formula was found to lie lower.", "Occupations of the d shells' natural orbitals, out of 1 for each spin, with U = 1 eV on Cr: Cr, majority 0.95, 0.46, 0.43, 0.39, 0.38 and minority 0.38, 0.36, 0.35, 0.32, 0.26.", "The electrons with a U may settle in several states, and this is the lowest that a search found in this cell.", "The band gap is indirect, from the zone-boundary point k = (0.5, 0, 0) to a point near k = (0.5, 0.37, −0.31). Both edges of the gap belong to the majority spin. The least direct gap within one spin lies at a point near k = (0.5, 0.18, −0.01). Here k is in the reciprocal axes of the conventional cell.", "Spin–orbit coupling changes the gap by at most a third, and on average narrows the direct gaps by under a third of the least one, so the bands are taken not to be inverted by it. Its band edges weren't searched for again with spin–orbit coupling, so its gap with that may be too wide.", "In our tests on oxides of tetravalent or pentavalent Cr, so narrow a gap in r²SCAN with a U was typically a quarter of HSE06's. So it may be several times too narrow, though the only one that we could set against measurement was too wide."]}, "run_times": {"relaxation_and_ground_state": ["The learned potential PET-OMat, first guess at the structure, which DFT may not use (32 atoms): 14 s on 4 vCPUs (AMD EPYC).", "r²SCAN+U single point, 3 runs (32 atoms, spin-polarised): from 16 s (12 k-points, light settings) to 4.3 min (96 k-points) on 4 vCPUs, summing to 6.0 min.", "r²SCAN+U single point, 3 runs (32 atoms, spin-polarised): from 8 s (12 k-points, light settings) to 26 s (96 k-points) on 16 vCPUs (AMD EPYC), summing to 52 s.", "r²SCAN+U single point, 2 runs (spin-polarised): 4 s (32 atoms, 108 k-points) and 5 s (64 atoms, 48 k-points) on one H100 GPU.", "r²SCAN+U search for the lowest filling of the orbitals, 2 runs (32 atoms, 6 k-points, spin-polarised, light settings): 42 s to 6.0 min each on 4 vCPUs.", "r²SCAN+U relaxation (32 atoms, 48 k-points, spin-polarised, 7 steps): 53 s on 16 vCPUs (AMD EPYC).", "r²SCAN+U single point, 22 runs (light settings): from 10 s (32 atoms, 48 k-points) to 41 s (32 atoms, 48 k-points, spin-polarised) on 16 vCPUs (AMD EPYC), summing to 11 min.", "r²SCAN+U single point with band energies (32 atoms, 96 k-points, bands at 122 k-points, spin-polarised): 5 s on one H100 GPU.", "r²SCAN+U single point with band energies, 3 runs (32 atoms, spin-polarised): from 19 s (40 k-points, bands at 23 k-points) to 39 s (96 k-points, bands at 34 k-points) on 16 vCPUs (AMD EPYC), summing to 97 s.", "r²SCAN+U+SOC single point with band energies (32 atoms, 40 k-points, bands at 23 k-points): 9.5 min on 16 vCPUs (Intel Xeon).", "Together these used 7.1 vCPU-hours and 14 s of an H100."]}}